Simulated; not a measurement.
{"formula": "Ca2RuO4", "space_group": "P2_1/c", "property": "pair of antisites", "of": {"defect": "Ca and Ru on each other's sites", "charge": 0}, "method": {"name": "r²SCAN supercell, relaxed in a fixed cell", "program": "dft", "known_error": "It wasn't checked against measurement; in seven tests a larger cell changed it by up to 0.34 eV, and may change it by more where the two atoms aren't neighbours or leave their sites."}, "notes": ["Two nearby atoms of unlike elements, from among Ca and Ru, were exchanged in a ferromagnetic supercell of 112 atoms that repeats every 8.5 Å, and all atoms were relaxed in the fixed cell.", "The remaining notes are on the crystal's structure and ground state.", "Without a U, r²SCAN can turn an insulating oxide or halide with moments into a metal.", "r²SCAN can give a metal moments that are too large, or that the real one lacks, and can choose the wrong order."], "caution": "The crystal's structure or ground state is in some doubt; see the notes after the results.", "values": {"energy_to_exchange_two_nearby_atoms_eV": 2.9}, "structure": {"cell": {"a": 6.587, "b": 5.392, "c": 5.359, "beta": 112.57}, "sites": [["Ca", "4e", 0.3018, 0.0145, 0.6794], ["Ru", "2a", 0, 0, 0], ["O", "4e", 0.04, 0.6962, 0.8229], ["O", "4e", 0.3313, 0.0541, 0.1442]], "relaxed_in": "r²SCAN", "starting_structure": "a calculated one from the Materials Project"}, "ground_state": {"method": "r²SCAN", "program": "dft", "energy_above_hull_meV_per_atom": 24, "magnetic_order": "ferromagnetic"}, "notes_on_the_results": {"notes": ["The cheapest pair is Ca–Ru (3.09 Å), whose exchange takes 2.90 eV.", "The mean distance to the atoms that were nearest to each site goes from 2.36 to 2.05 Å with Ru on Ca's site (5 O, which end at 1.91 to 2.14 Å) and from 1.99 to 2.23 Å with Ca on Ru's site (6 O, which end at 2.14 to 2.41 Å). The distances that shorten by 0.4 Å or more, to under 3.6 Å, are 1 O–Ru from 2.43 to 1.91 Å, 1 O–Ru from 2.45 to 2.02 Å, 1 O–Ru from 2.74 to 2.11 Å, 1 Ca–O from 4.27 to 3.54 Å, 1 Ca–O from 4.45 to 3.56 Å, 1 O–O from 3.41 to 2.82 Å and 5 more, which may include new bonds. Besides, 2 O move by 0.7 to 0.9 Å.", "The exchanged atoms' moments: Ru +1.0 μB, against +1.1 on its own site. Each is counted in a sphere whose size follows the atom's shortest bond, so part of a change can come from that.", "A learned potential (PET-OMat) gave DFT its first guesses, and found no other low minimum by pushing the atoms around this pair, leaving aside any in which it goes back. Also relaxed: another Ca–Ru (3.09 Å), 0.10 eV higher; Ca–Ru (3.33 Å), 0.16 eV higher; Ca–Ru (3.20 Å), 0.28 eV higher; another Ca–Ru (3.33 Å), 0.28 eV higher; another Ca–Ru (3.20 Å), 0.29 eV higher; Ca–Ru (3.41 Å), 0.64 eV higher; another Ca–Ru (3.41 Å), 0.66 eV higher. Part of that comparison is only on the relaxation's coarser k-points.", "The remaining notes are on the crystal's structure and ground state.", "The crystal's relaxation began in space group Cmce with 14 atoms in the primitive cell, and didn't keep that symmetry.", "The gap depends on the magnetic order: on the k-points of the final runs in r²SCAN, an order with opposed spins at +6.4 meV per Ru has a gap of about 0.6 eV, where the given order has none.", "The ground state leaves out spin–orbit coupling, which is strong on Ru, and can change or remove the moments, and with them the order and any gap."]}, "run_times": {"this_property": ["Choice of a supercell: 1 s on 16 vCPUs (AMD EPYC).", "The learned potential PET-OMat, relaxations of a supercell with an antisite pair (112 atoms, 8 defect positions): 1.9 min on 16 vCPUs (Intel Xeon).", "r²SCAN relaxation in a fixed cell, 10 runs (112 atoms, 12 k-points, spin-polarised): from 4.7 min (6 steps) to 15 min (14 steps) on 16 vCPUs (AMD EPYC), summing to 72 min.", "r²SCAN single point, 9 runs (112 atoms, 12 k-points, spin-polarised): 2.9 to 4.6 min each on 16 vCPUs (AMD EPYC), summing to 32 min.", "r²SCAN single point (56 atoms, 24 k-points, spin-polarised): 85 s on 4 vCPUs (AMD EPYC 9R45).", "r²SCAN single point (56 atoms, 210 k-points, spin-polarised): 16 s on one H100 GPU.", "r²SCAN single point, 2 runs (112 atoms, 105 k-points, spin-polarised): 14 to 25 min each on 32 vCPUs.", "Together these used 49 vCPU-hours and 16 s of an H100.", "Its runs, timed or not, include those on the perfect crystal."]}}